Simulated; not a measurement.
{"formula": "Cs2Cu2TiSe4", "space_group": "P4_2/mcm", "property": "spin–orbit splittings at the band edges", "method": {"name": "r²SCAN with spin–orbit coupling", "program": "dft", "known_error": "In our tests on 11 semiconductors with no atom heavier than tellurium, r²SCAN's split-off energies were typically 5% under the measured ones (in Carrier and Wei, arXiv:cond-mat/0403409), while its gaps are usually too narrow, and its spin splittings have had only one test against measurement (Sakano et al., arXiv:1205.3005)."}, "notes": ["The bands, and so the gap, were made self-consistent with spin–orbit coupling, with no atom moved.", "The crystal has an inversion, which with time reversal keeps every level twofold, so no band's spins are split.", "The remaining notes are on the crystal's structure and ground state.", "r²SCAN+rVV10 puts Cu's and Ag's filled d levels too high, so such a compound's gap is typically 0.6 to 1.1 eV too narrow, and can close."], "structure": {"cell": {"a": 5.815, "c": 14.292}, "sites": [["Cs", "4i", 0.2592, 0.2592, 0], ["Cu", "4e", 0, 0.5, 0.25], ["Ti", "2b", 0, 0, 0.25], ["Se", "8o", 0.242, 0.242, 0.3439]], "relaxed_in": "r²SCAN+rVV10", "starting_structure": "a measured one from the Crystallography Open Database"}, "values": {"r²SCAN_gap_without_the_coupling_eV": 1.57, "r²SCAN_gap_with_the_coupling_eV": 1.57, "valence_top_at": "M", "conduction_bottom_at": "Γ", "valence_spin_splitting_meV": 0, "valence_spin_splitting_coefficient_α_eV_Å": 0, "conduction_spin_splitting_meV": 0, "conduction_spin_splitting_coefficient_α_eV_Å": 0}, "ground_state": {"method": "r²SCAN+rVV10", "program": "dft", "energy_above_hull_meV_per_atom": 0, "magnetic_order": "none"}, "notes_on_the_results": {"notes": ["Without the coupling, neither edge is a threefold level that lies clear of the other bands, so no split-off energy is given."]}, "run_times": {"this_property": ["r²SCAN single point, 2 runs (18 atoms): 13 s (18 k-points) and 25 s (100 k-points) on 4 vCPUs (AMD EPYC).", "r²SCAN single point with band energies (18 atoms, 18 k-points, bands at 30 k-points): 11 s on 16 vCPUs (AMD EPYC).", "r²SCAN single point with band energies (18 atoms, 18 k-points, bands at 12 k-points): 28 s on 4 vCPUs (AMD EPYC).", "r²SCAN+SOC single point with band energies (18 atoms, 18 k-points, with a search for the band edges over many further k-points): 31 s on 16 vCPUs (AMD EPYC).", "Together these used 16 vCPU-minutes."]}}